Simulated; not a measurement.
{"material": "amorphous SiO₂/largely crystalline HfO₂ with an oxide layer of 75% Mo and 25% Tc", "family": "dipole layers between amorphous silica and largely crystalline hafnia", "design": {"dopant": "Tc", "codopant": "Mo", "share": 75}, "added_cations_1e14_per_cm2": {"Mo": 5.44, "Tc": 1.81}, "method": "Learned potentials made this structure. NEP89 quenched the two films, and PET-MAD relaxed them, and then, with every mass set to 25 u, melted the middle of the stack at 5000 K, held it at 3200 K for 4.5 ps, cooled it to 1400 K in 9 ps and then to 100 K, and relaxed it. r²SCAN at 500 eV (PAW, Γ point, dipole correction) then relaxed it for up to 12 steps, towards 0.12 eV/Å. Atoms tagged 0 stayed where the potentials put them, and those tagged 2 moved as one body. The undoped stacks' and crystalline oxides' values were calculated beforehand in the DFT code, with the same PAW files. A threshold shift is the vacuum step of a blank, which is the same stack with a layer of HfO₂, less this stack's. In trials with Tc alone, no chain of bonds joined the silica to the hafnia in 8 of 11 cells. The shift of such a cell is that of two separate faces with the oxide between them, and not of a bonded gate stack.", "check_against_measurements": "This method missed its check: for six elements, differences between mean shifts were 0.32 V off, where 0.25 was allowed and predicting no change gives 0.44. That supports a large change's direction, and not its size. The other quantities are unchecked. No measured shift was compared for Mo. No measured shift was compared for Tc.", "limits": "There is no silicon channel, gate metal or fixed charge, and the layer was put at the interface by hand. The potentials have no explicit long-range electrostatics. PET-MAD's energies favour large dipoles more than r²SCAN's do, so it probably exaggerates differences between layers. The slab's free faces can set its gap. The melt's height is fixed by an assumed volume for each oxide, which the added thickness mostly repeats.", "note": "This is one small glass. Its step scatters from glass to glass by 0.6 to 1.2 V, depending on the layer, so only the mean of many is a prediction. A state's shares are as the DFT code divides it among the atoms, and another division would give other shares.", "zero_of_the_shifts": "The blank only adds HfO₂ to HfO₂, which should shift nothing, yet its vacuum step lies 0.26 ± 0.05 V from that of the stack with no layer, for an unknown cause. So the zero of these shifts is unsure by about that much, and those from the blank were mostly more negative than the measured ones.", "r2SCAN": {"vacuum_step_hafnia_less_silica_eV": -0.181, "slab_gap_eV": 0.723, "highest_filled_state_shares": {"O": 0.96, "Si": 0.0, "Hf": 0.04, "Mo": 0.0, "Tc": 0.0}, "lowest_empty_state_shares": {"O": 0.46, "Si": 0.02, "Hf": 0.0, "Mo": 0.01, "Tc": 0.51}, "threshold_shift_V": -1.743, "largest_force_left_eV_per_angstrom": 0.101, "dopants": {"Mo": {"effective_coordination_number": 4.0, "oxygen_bond_angstrom": 1.79, "share_of_its_oxygens_on_Si": 0.11, "share_of_its_oxygens_on_Hf": 0.7}, "Tc": {"effective_coordination_number": 3.99, "oxygen_bond_angstrom": 1.735, "share_of_its_oxygens_on_Si": 0.33, "share_of_its_oxygens_on_Hf": 0.33}}, "Si_O_Si_bridges": 45, "oxygens_on_one_Si": 6, "O_O_bonds": 0}, "structure_from_the_learned_potentials": {"cell_angstrom": [10.5, 10.5, 31.0], "elements": "O O O O O Si O Si O O O O Si O Si O Si O Si O O O O Si O Si Si Si O Si O O O Si O Si Si O Si Si O O Si O O Si O Si O O O O O O O Si Si O O O O Si O O O O O O Si O O Si O O O O Hf O Hf Hf Hf Hf O O O O O O O Hf O O O O O O Hf O Hf Hf O O O O O O Hf O O O O Hf O Hf O O O Hf O Hf O O O O Hf O O O O O Hf Hf Hf O O Hf Hf O O Hf O Hf Hf Hf O O Mo Mo Mo Mo O O Tc O O O O Mo O O O O O O Mo O O O O O O O Tc O O O O", "tags": "111010001010100110011111111010010001111111010010001100111010000001000010112111222221212221211121221211112122112121212222221122122212111112112112111111111111111111111111111111111", "positions_angstrom": [[3.828, 2.061, 10.023], [2.501, 7.852, 9.889], [5.875, 6.012, 11.246], [7.817, 4.798, 7.885], [0.601, 4.884, 11.536], [1.522, 1.25, 6.134], [5.402, 3.393, 7.628], [4.64, 0.647, 6.265], [5.914, 10.338, 12.899], [2.52, 8.545, 5.314], [4.077, 4.86, 9.626], [1.077, 5.396, 6.615], [4.384, 0.656, 9.35], [9.558, 6.74, 7.846], [8.636, 4.002, 6.729], [9.513, 1.056, 9.326], [2.832, 7.915, 11.482], [3.071, 0.876, 6.02], [10.462, 2.067, 8.488], [3.935, 9.009, 11.975], [1.538, 8.462, 12.295], [7.682, 6.855, 9.595], [3.791, 1.23, 12.417], [9.317, 6.89, 13.297], [9.496, 2.629, 11.425], [0.337, 9.457, 12.732], [4.301, 10.292, 12.904], [1.106, 8.886, 6.032], [8.35, 6.35, 12.108], [4.436, 5.568, 5.633], [0.708, 10.421, 5.571], [0.71, 3.028, 9.569], [4.964, 9.688, 5.632], [10.241, 6.297, 6.427], [1.336, 2.779, 5.529], [6.606, 10.067, 11.443], [4.438, 5.307, 11.149], [7.944, 0.452, 11.364], [3.5, 2.569, 11.573], [9.37, 1.058, 10.962], [3.36, 6.393, 11.759], [9.335, 4.849, 9.855], [2.011, 4.146, 6.161], [0.014, 0.093, 11.618], [1.316, 8.785, 7.658], [4.153, 4.334, 8.113], [2.038, 3.019, 12.143], [5.995, 3.208, 6.104], [0.04, 7.7, 5.649], [4.352, 5.691, 7.254], [9.615, 8.441, 12.943], [0.556, 10.286, 14.155], [7.597, 3.036, 5.998], [9.241, 5.176, 5.759], [3.073, 10.207, 9.229], [10.294, 3.831, 10.626], [7.189, 6.93, 11.127], [9.753, 3.099, 7.47], [6.906, 8.491, 11.38], [5.626, 4.54, 5.239], [3.855, 8.33, 7.553], [4.02, 8.399, 5.923], [4.667, 7.1, 5.187], [5.421, 1.825, 5.5], [1.115, 1.322, 7.679], [5.576, 0.054, 10.28], [2.792, 3.655, 7.514], [5.012, 0.698, 7.85], [2.661, 8.774, 8.575], [3.067, 4.83, 5.119], [4.431, 3.868, 11.916], [8.626, 5.834, 8.815], [1.596, 4.75, 17.293], [8.303, 8.139, 18.218], [2.206, 2.027, 25.88], [3.564, 2.754, 18.588], [4.097, 9.99, 21.73], [3.491, 9.94, 17.152], [7.455, 8.425, 25.453], [2.204, 5.839, 24.357], [0.455, 8.426, 25.455], [0.455, 3.175, 25.455], [7.456, 6.952, 24.065], [9.218, 0.242, 22.267], [0.454, 9.677, 23.87], [3.549, 5.827, 20.127], [0.456, 1.704, 24.065], [5.706, 7.28, 25.879], [0.456, 4.426, 23.872], [1.944, 7.118, 20.653], [9.203, 9.719, 25.826], [8.774, 9.645, 15.658], [1.339, 1.055, 19.324], [2.284, 0.462, 22.175], [9.204, 2.027, 25.878], [10.438, 2.497, 21.277], [3.956, 8.425, 25.456], [7.454, 1.702, 24.064], [5.153, 6.904, 20.958], [5.704, 5.838, 24.357], [5.719, 5.539, 22.253], [9.124, 5.574, 22.264], [3.482, 8.022, 21.532], [8.566, 8.258, 20.898], [2.205, 7.278, 25.881], [8.373, 6.993, 14.623], [5.704, 0.589, 24.354], [9.205, 7.278, 25.88], [5.88, 8.53, 21.723], [3.718, 10.09, 19.792], [3.953, 4.425, 23.874], [2.105, 9.775, 18.751], [7.454, 9.676, 23.869], [0.477, 0.49, 21.283], [3.953, 9.675, 23.872], [1.811, 5.779, 22.156], [2.202, 9.72, 25.829], [2.204, 0.59, 24.355], [0.455, 6.953, 24.066], [9.205, 0.59, 24.354], [5.705, 2.029, 25.88], [5.704, 4.47, 25.831], [0.59, 9.962, 17.12], [1.081, 9.076, 20.394], [7.455, 3.174, 25.455], [3.955, 1.703, 24.066], [2.403, 7.004, 15.742], [3.954, 6.951, 24.069], [7.453, 4.426, 23.872], [2.202, 4.47, 25.832], [7.429, 4.553, 21.75], [9.205, 5.839, 24.356], [8.898, 6.692, 19.735], [7.492, 2.56, 21.202], [4.258, 5.666, 17.395], [1.517, 2.808, 18.264], [8.581, 3.584, 16.937], [9.204, 4.468, 25.828], [5.522, 4.252, 19.58], [7.514, 9.748, 21.733], [5.705, 9.72, 25.828], [0.324, 4.507, 21.562], [6.279, 5.515, 18.146], [3.955, 3.174, 25.456], [2.203, 7.563, 18.514], [6.305, 9.69, 16.881], [10.124, 0.117, 15.774], [7.16, 5.736, 15.262], [3.502, 0.714, 15.937], [2.603, 6.237, 17.227], [6.812, 10.008, 19.539], [0.248, 6.148, 20.12], [1.192, 4.404, 13.257], [10.029, 3.075, 18.357], [5.526, 7.627, 18.885], [6.016, 5.522, 14.057], [3.604, 10.188, 14.381], [3.783, 3.811, 20.031], [8.974, 4.327, 20.302], [4.902, 1.624, 16.044], [2.596, 4.881, 14.011], [0.11, 5.963, 13.658], [1.795, 3.898, 20.005], [8.568, 4.476, 15.156], [8.701, 2.418, 19.842], [0.376, 3.302, 14.204], [9.456, 1.757, 16.093], [6.596, 4.246, 16.622], [5.792, 0.47, 22.192], [7.583, 2.511, 18.45], [8.374, 5.418, 18.0], [2.082, 1.754, 16.407], [6.706, 8.86, 18.26], [9.233, 0.742, 19.81], [6.479, 6.86, 16.542], [4.006, 2.885, 21.41], [7.032, 6.073, 20.202]]}, "structure_after_r2SCAN": {"cell_angstrom": [10.5, 10.5, 31.0], "elements": "O O O O O Si O Si O O O O Si O Si O Si O Si O O O O Si O Si Si Si O Si O O O Si O Si Si O Si Si O O Si O O Si O Si O O O O O O O Si Si O O O O Si O O O O O O Si O O Si O O O O Hf O Hf Hf Hf Hf O O O O O O O Hf O O O O O O Hf O Hf Hf O O O O O O Hf O O O O Hf O Hf O O O Hf O Hf O O O O Hf O O O O O Hf Hf Hf O O Hf Hf O O Hf O Hf Hf Hf O O Mo Mo Mo Mo O O Tc O O O O Mo O O O O O O Mo O O O O O O O Tc O O O O", "tags": "111010001010100110011111111010010001111111010010001100111010000001000010112111222221212221211121221211112122112121212222221122122212111112112112111111111111111111111111111111111", "positions_angstrom": [[3.873, 1.994, 10.088], [2.518, 7.831, 9.871], [5.834, 5.999, 11.31], [7.817, 4.798, 7.885], [0.597, 4.814, 11.557], [1.522, 1.25, 6.134], [5.402, 3.393, 7.628], [4.64, 0.647, 6.265], [5.89, 10.258, 12.885], [2.52, 8.545, 5.314], [4.092, 4.828, 9.635], [1.077, 5.396, 6.615], [4.385, 0.612, 9.35], [9.558, 6.74, 7.846], [8.636, 4.002, 6.729], [9.579, 1.017, 9.369], [2.768, 7.858, 11.478], [3.071, 0.876, 6.02], [10.462, 2.067, 8.488], [3.809, 8.985, 12.026], [1.396, 8.291, 12.222], [7.648, 6.813, 9.605], [3.78, 1.181, 12.531], [9.22, 6.66, 13.383], [9.517, 2.578, 11.436], [0.242, 9.256, 12.818], [4.278, 10.22, 12.979], [1.106, 8.886, 6.032], [8.314, 6.241, 12.104], [4.436, 5.568, 5.633], [0.708, 10.421, 5.571], [0.708, 3.039, 9.551], [4.964, 9.688, 5.632], [10.241, 6.297, 6.427], [1.336, 2.779, 5.529], [6.584, 10.014, 11.433], [4.411, 5.265, 11.168], [7.871, 0.468, 11.31], [3.516, 2.494, 11.626], [9.354, 0.998, 11.0], [3.313, 6.343, 11.75], [9.331, 4.841, 9.857], [2.011, 4.146, 6.161], [-0.142, -0.041, 11.78], [1.316, 8.785, 7.658], [4.153, 4.334, 8.113], [2.022, 2.932, 12.098], [5.995, 3.208, 6.104], [0.04, 7.7, 5.649], [4.352, 5.691, 7.254], [9.541, 8.229, 13.141], [0.617, 9.934, 14.275], [7.597, 3.036, 5.998], [9.241, 5.176, 5.759], [3.046, 10.212, 9.216], [10.276, 3.802, 10.619], [7.17, 6.879, 11.143], [9.753, 3.099, 7.47], [6.945, 8.448, 11.403], [5.626, 4.54, 5.239], [3.855, 8.33, 7.553], [4.02, 8.399, 5.923], [4.667, 7.1, 5.187], [5.421, 1.825, 5.5], [1.115, 1.322, 7.679], [5.542, -0.073, 10.258], [2.792, 3.655, 7.514], [5.012, 0.698, 7.85], [2.661, 8.774, 8.575], [3.067, 4.83, 5.119], [4.409, 3.829, 11.938], [8.626, 5.834, 8.815], [1.703, 3.933, 17.699], [8.383, 7.338, 18.619], [2.257, 1.123, 26.217], [3.673, 1.858, 18.96], [4.144, 9.105, 22.071], [3.533, 9.192, 17.329], [7.506, 7.52, 25.79], [2.255, 4.934, 24.695], [0.506, 7.521, 25.792], [0.507, 2.27, 25.792], [7.507, 6.047, 24.402], [9.279, -0.616, 22.582], [0.506, 8.772, 24.208], [3.637, 4.972, 20.414], [0.507, 0.799, 24.402], [5.757, 6.375, 26.216], [0.507, 3.522, 24.209], [2.03, 6.238, 20.986], [9.254, 8.814, 26.163], [8.93, 9.067, 15.891], [1.458, 0.184, 19.637], [2.336, -0.431, 22.491], [9.255, 1.123, 26.216], [10.516, 1.622, 21.558], [4.007, 7.52, 25.793], [7.505, 0.798, 24.402], [5.231, 6.022, 21.293], [5.756, 4.934, 24.694], [5.773, 4.652, 22.583], [9.166, 4.724, 22.578], [3.542, 7.14, 21.875], [8.6, 7.411, 21.255], [2.256, 6.374, 26.218], [8.284, 6.487, 14.692], [5.755, -0.315, 24.692], [9.256, 6.373, 26.217], [5.927, 7.669, 22.011], [3.83, 9.192, 20.087], [4.004, 3.52, 24.211], [2.239, 8.93, 19.04], [7.506, 8.771, 24.206], [0.536, -0.414, 21.588], [4.004, 8.77, 24.209], [1.894, 4.9, 22.489], [2.254, 8.815, 26.166], [2.255, -0.315, 24.693], [0.506, 6.048, 24.403], [9.256, -0.315, 24.691], [5.756, 1.124, 26.217], [5.755, 3.566, 26.168], [0.776, 9.333, 17.273], [1.158, 8.214, 20.66], [7.506, 2.27, 25.792], [4.006, 0.798, 24.403], [2.463, 6.147, 16.113], [4.006, 6.047, 24.406], [7.504, 3.521, 24.209], [2.253, 3.565, 26.169], [7.473, 3.643, 22.092], [9.256, 4.934, 24.693], [8.968, 5.794, 20.192], [7.56, 1.666, 21.511], [4.396, 4.817, 17.683], [1.627, 1.967, 18.675], [8.807, 2.899, 17.306], [9.256, 3.563, 26.166], [5.63, 3.387, 19.844], [7.562, 8.891, 22.122], [5.756, 8.816, 26.165], [0.396, 3.627, 21.921], [6.405, 4.655, 18.395], [4.006, 2.27, 25.793], [2.336, 6.739, 18.837], [6.446, 8.864, 17.275], [10.288, -0.461, 15.982], [7.413, 5.032, 15.492], [3.641, 0.102, 16.267], [2.729, 5.391, 17.592], [6.878, 9.275, 19.937], [0.342, 5.253, 20.471], [1.176, 4.252, 13.265], [10.169, 2.277, 18.736], [5.658, 6.824, 19.195], [6.352, 4.495, 14.305], [3.716, 10.005, 14.493], [3.927, 2.933, 20.377], [9.032, 3.464, 20.659], [5.069, 0.916, 16.58], [2.591, 4.748, 13.979], [0.038, 5.731, 13.715], [1.935, 3.017, 20.407], [8.948, 4.005, 15.613], [8.806, 1.551, 20.176], [0.474, 3.076, 14.212], [9.664, 1.186, 16.335], [6.852, 3.442, 16.898], [5.837, -0.414, 22.536], [7.76, 1.735, 18.738], [8.509, 4.675, 18.401], [2.242, 1.146, 16.728], [6.825, 8.095, 18.697], [9.347, -0.128, 20.085], [6.597, 6.006, 16.789], [4.204, 2.005, 21.743], [7.072, 5.197, 20.543]]}, "run_times": ["melt and quench of 2 cells with the learned potential PET-MAD, 64 runs (177 atoms): 2,484 to 8,202 s each on 4 vCPUs (AMD EPYC, Intel Xeon).", "r²SCAN relaxation, 128 runs (177 atoms): 149 to 1,150 s each on 16 vCPUs (AMD EPYC, Intel Xeon).", "HSE06 single point, 4 runs (177 atoms): 838 to 1,922 s each on 16 vCPUs (AMD EPYC, Intel Xeon)."]}